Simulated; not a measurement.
{"formula": "BiGaO3", "space_group": "Pcca", "property": "surface energy and band edges", "of": {"face": "(0 1 2)", "termination": "2 O, with BiGa at 0.31 Å beneath it as cut"}, "method": {"name": "r²SCAN on a slab, with HSE06 for the band edges that are marked so", "program": "dft", "known_error": "In our tests on ten faces, ionisation energies were on average 0.4 eV off in HSE06 and 0.8 in r²SCAN, and up to 1.1 and 1.7 too low (MgO), and seven faces' affinities 0.3 and 0.4 eV off on average, and up to 0.9 and 1.2; the surface energy is untested."}, "notes": ["The cut breaks 10.3 Bi–O (2.17 to 2.30 Å) and 5.1 Ga–O (1.87 Å) bonds per nm², for the two new faces together.", "The slab is bare and stoichiometric. A learned potential (PET-OMat) chose its cut and starting positions, from which r²SCAN relaxed it, with its middle held. A reconstruction may have been missed.", "The remaining notes are on the crystal's structure and ground state.", "The measured crystal that matches it was made under high pressure, and may be only metastable at normal pressure.", "With spin–orbit coupling a gap in r²SCAN is usually too narrow, so it needn't be nearer the real one than the gap without."], "caution": "Some of these results are doubtful; see the notes after them.", "values": {"surface_energy_J_per_m2": 0.71, "ionisation_energy_eV": 6.49, "electron_affinity_eV": 4.08, "ionisation_energy_hse06_eV": 7.02, "electron_affinity_hse06_eV": 3.91, "gap_at_face_eV": 2.4, "tensile_surface_stress_averaged_over_directions_N_per_m": 0.0, "outer_atoms_move_out_from_slab_middle_A": {"O": {"least": -0.48, "greatest": 0.28}}}, "structure": {"cell": {"a": 5.432, "b": 5.141, "c": 9.967}, "sites": [["Bi", "4d", 0.25, 0, 0.1106], ["Ga", "4e", 0.25, 0.5, 0.3574], ["O", "4c", 0, 0.3625, 0.25], ["O", "8f", 0.0972, 0.2311, 0.9479]], "relaxed_in": "r²SCAN", "starting_structure": "a measured one from the Crystallography Open Database", "slab": {"atoms": 100, "thickness_A": 17.9, "surface_cell": {"a": 5.43, "b": 14.32, "gamma": 90.0}}}, "ground_state": {"method": "r²SCAN", "program": "dft", "energy_above_hull_meV_per_atom": 16, "magnetic_order": "none"}, "notes_on_the_results": {"notes": ["Relaxing forms new Ga–O bonds of 1.93 Å in place of severed ones.", "The surface energy isn't converged with thickness: a thinner slab gives 0.65 J/m².", "The surface stress isn't converged with thickness: a thinner slab gives 0.4 N/m.", "The values leave out spin–orbit coupling, which takes the crystal's gap from 2.40 to 2.21 eV, and can move both band edges.", "The remaining notes are on the crystal's structure and ground state.", "Only estimates put some other structures of this formula higher, so one may still be lower. They rest partly on a stored DFT result in the DFT code's r²SCAN+rVV10, shifted by a fit to the scale of the DFT code's r²SCAN, and partly on a structure that a learned potential relaxed, and DFT didn't.", "Without spin–orbit coupling, a wide gap in r²SCAN of an oxide of Bi is typically within about 10% of the measured edge of absorption."]}, "run_times": {"this_property": ["The learned potential PET-OMat, first guess at the structure, which DFT may not use (20 atoms): 13 s on 4 vCPUs (AMD EPYC).", "The learned potential PET-OMat, screening and relaxations of candidate slabs, 3 runs (at most 128 atoms): from 84 s (1 face) to 5.5 min (12 faces) on 16 vCPUs, summing to 8.4 min.", "r²SCAN relaxation in a fixed cell, 6 runs (cell with vacuum): from 2.4 min (60 atoms, 6 k-points, 7 steps) to 13 min (120 atoms, 4 k-points, 9 steps) on 16 vCPUs, summing to 50 min.", "r²SCAN single point, 7 runs (cell with vacuum): from 34 s (40 atoms, 16 k-points) to 3.9 min (120 atoms, 6 k-points) on 16 vCPUs, summing to 11 min.", "r²SCAN single point, 5 runs: from 12 s (20 atoms, 48 k-points) to 65 s (60 atoms, 3 k-points, cell with vacuum) on 4 vCPUs (Intel Xeon), summing to 3.1 min.", "r²SCAN single point with band energies, 3 runs (cell with vacuum): from 3.4 min (100 atoms, 8 k-points, bands at 18 k-points) to 5.8 min (120 atoms, 6 k-points, bands at 12 k-points) on 16 vCPUs (AMD EPYC), summing to 14 min.", "r²SCAN single point with band energies, 2 runs (20 atoms, bands at 1 k-point): 16 s (32 k-points) and 23 s (54 k-points) on 4 vCPUs.", "HSE06 single point with band energies (20 atoms, 54 k-points, bands at 2 k-points): 2.1 min on 16 vCPUs (Intel Xeon).", "HSE06 single point, 2 runs (cell with vacuum): 2.8 min (40 atoms, 9 k-points) and 20 min (60 atoms, 3 k-points) on 16 vCPUs (AMD EPYC).", "HSE06 single point (80 atoms, 4 k-points, cell with vacuum): 37 min on 32 vCPUs (Intel Xeon).", "Together these used 49 vCPU-hours.", "These runs were for 3 cuts of its faces together."]}}